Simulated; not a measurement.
{"formula": "NaCu(SO4)F", "space_group": "C2/c", "property": "electric field gradients and quadrupole couplings", "method": {"name": "r²SCAN+U (U = 3 eV on Cu)", "program": "dft", "known_error": "In our tests on 74 crystals, none a known magnet or with a U, 83 quadrupole couplings lay typically 10% from the measured ones, but small ones can be far off, and in four salts with nearly degenerate d orbitals Fe's Mössbauer splittings were mostly 1.6 to 3 times too large."}, "notes": ["The gradients are for atoms at rest. Vzz is the tensor's principal value of largest size. A coupling is the size of eQVzz/h, for the isotope's tabulated quadrupole moment Q (Stone, IAEA, INDC(NDS)-0833, 2021). A site's number counts its element's sites in the structure's order.", "The gradients are those of the magnetic state, whose order, uneven filling of the orbitals or slight distortion can give a site a gradient or an asymmetry that the structure's symmetry forbids. Where it makes a site's atoms differ, the largest is given. An NQR line leaves out the hyperfine field of that order, which would split it.", "The remaining notes are on the crystal's structure and ground state.", "In our tests on ten oxides and oxychlorides of divalent Cu, the gap in r²SCAN with a U missed measured ones by 0.4 eV on average, and was from 1.0 too narrow to 0.4 too wide.", "r²SCAN+U can choose the wrong magnetic order, or give one to a crystal that really has none."], "caution": "Some of these results are doubtful; see the notes after them.", "values": {"sites": {"Na": {"Vzz_1e21_V_per_m2": 1.32, "asymmetry": 0.97, "isotope": "23Na", "quadrupole_coupling_size_MHz": 3.33, "highest_NQR_line_MHz": 1.91}, "Cu": {"Vzz_1e21_V_per_m2": -21.1, "asymmetry": 0.29, "Vzz_axis": "at 88° to its shortest bond (to F)", "isotope": "63Cu", "quadrupole_coupling_size_MHz": 112, "highest_NQR_line_MHz": 56.9}, "S": {"Vzz_1e21_V_per_m2": 2.02, "asymmetry": 0.53, "isotope": "33S", "quadrupole_coupling_size_MHz": 3.39, "highest_NQR_line_MHz": 1.77}, "O1": {"Vzz_1e21_V_per_m2": 14.2, "asymmetry": 0.34, "isotope": "17O", "quadrupole_coupling_size_MHz": 8.77, "highest_NQR_line_MHz": 2.57}, "O2": {"Vzz_1e21_V_per_m2": 13.7, "asymmetry": 0.13, "isotope": "17O", "quadrupole_coupling_size_MHz": 8.5, "highest_NQR_line_MHz": 2.54}, "F": {"Vzz_1e21_V_per_m2": 11.6, "asymmetry": 0.51}}}, "structure": {"cell": {"a": 6.757, "b": 8.529, "c": 6.852, "beta": 110.08}, "sites": [["Na", "4e", 0, 0.3495, 0.25], ["Cu", "4a", 0, 0, 0], ["S", "4e", 0, 0.6963, 0.25], ["O", "8f", 0.1139, 0.2009, 0.6452], ["O", "8f", 0.1511, 0.4031, 0.9063], ["F", "4e", 0, 0.0929, 0.25]], "relaxed_in": "r²SCAN+U (U = 3 eV on Cu)", "starting_structure": "a calculated one from the Materials Project"}, "ground_state": {"method": "r²SCAN+U", "program": "dft", "energy_above_hull_meV_per_atom": 0, "magnetic_order": "antiferromagnetic"}, "notes_on_the_results": {"notes": ["By Löwdin's projections, Cu's d orbitals hold 9.19 electrons, and dxy + dx²−y² − (dxz + dyz)/2 − dz² is −0.74, with z along the axis of Vzz. These counts move charge from anions to cations, so they compare only between sites with like neighbours, and to about 0.03 electron. A positive imbalance makes Vzz more positive, but uneven p orbitals, which aren't counted, often outweigh it.", "Where the asymmetry is near 1, Vzz's sign and axis say little.", "The remaining notes are on the crystal's structure and ground state.", "The electrons with a U may settle in several states, and this is the lowest that a search found in this cell."]}, "run_times": {"this_property": ["r²SCAN+U single point with electric field gradients (16 atoms, 245 k-points, spin-polarised): 45 s on 16 vCPUs (AMD EPYC).", "r²SCAN+U single point (16 atoms, 245 k-points, spin-polarised): 51 s on 16 vCPUs (AMD EPYC).", "Together these used 26 vCPU-minutes."]}}